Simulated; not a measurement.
{"material": "amorphous As₄₇Ge₁₃Se₄₀", "nominal_atomic_percent": {"As": 47.0, "Ge": 13.0, "Se": 40.0}, "how_its_cells_were_made": "A learned potential (a NEP) cooled 6 melts of about 100 atoms (starting temperature 1200 K) at 0.7 K/ps, under 0.3 GPa, and another, PET-MAD, annealed them. VASP, in r²SCAN+rVV10 without spin, then relaxed each glass's atoms and volume at 0 K. The melts were cooled under a load, which was chosen to bring six trial glasses near their measured densities. So fast a quench leaves more disorder than a real glass has, and the composition may really crystallise or unmix.", "cell": "Number 5 of 6. One cell's values scatter about the glass's.", "atoms_in_the_cell": {"As": 46, "Ge": 13, "Se": 39}, "structure": {"method": "A learned potential's quench, last relaxed in r²SCAN+rVV10 by our DFT code.", "cubic_cell_side_angstrom": 13.997, "positions_angstrom": {"As": [[4.11, 8.03, 0.43], [4.62, 1.11, 5.16], [4.36, 5.46, 2.75], [10.58, 1.64, 12.1], [5.15, 13.43, 11.05], [11.47, 3.63, 1.41], [9.08, 10.97, 6.56], [3.1, 3.26, 5.2], [5.91, 6.43, 1.07], [2.61, 13.67, 5.56], [13.25, 12.72, 11.12], [0.01, 5.06, 7.16], [13.44, 4.93, 0.6], [0.81, 9.72, 1.97], [5.05, 2.15, 7.83], [10.0, 10.72, 4.29], [4.61, 7.72, 11.97], [12.6, 2.86, 3.54], [13.54, 11.26, 0.46], [5.4, 4.81, 13.2], [13.33, 7.19, 8.2], [13.51, 11.54, 7.65], [11.5, 13.41, 12.74], [7.85, 13.76, 4.41], [8.37, 2.14, 1.4], [7.46, 2.35, 7.15], [4.22, 7.51, 4.36], [9.56, 8.31, 4.0], [1.09, 6.13, 10.45], [9.52, 12.42, 11.57], [8.31, 0.56, 12.09], [1.18, 7.87, 12.33], [7.76, 3.23, 9.47], [8.02, 11.62, 3.13], [7.49, 0.08, 0.35], [9.96, 6.75, 0.53], [5.61, 9.62, 3.62], [11.32, 4.4, 5.06], [9.27, 12.57, 1.15], [7.05, 8.27, 12.01], [7.18, 7.68, 3.79], [9.38, 13.43, 6.35], [13.35, 5.91, 4.92], [11.86, 8.17, 6.45], [7.58, 13.97, 7.96], [5.74, 12.87, 6.78]], "Ge": [[1.58, 8.41, 7.65], [0.4, 3.19, 11.94], [3.79, 9.82, 10.99], [2.47, 1.53, 8.77], [12.72, 0.46, 9.49], [11.35, 10.38, 7.44], [12.4, 7.18, 0.7], [9.64, 8.19, 9.45], [0.34, 11.68, 3.49], [4.43, 12.53, 8.79], [6.1, 2.52, 2.26], [1.18, 13.73, 12.39], [7.84, 6.07, 11.21]], "Se": [[5.54, 2.55, 10.17], [10.17, 6.5, 11.01], [4.06, 4.23, 7.14], [1.43, 1.79, 6.26], [4.65, 2.9, 0.41], [12.86, 8.39, 12.69], [3.22, 0.81, 11.7], [6.02, 7.3, 5.93], [12.49, 12.54, 2.27], [2.01, 7.32, 5.16], [2.1, 13.09, 8.76], [12.61, 4.68, 12.25], [10.01, 5.28, 2.43], [1.4, 9.83, 10.97], [7.41, 9.04, 9.74], [2.37, 4.48, 11.75], [1.76, 12.18, 0.07], [9.19, 8.74, 1.65], [9.75, 7.3, 7.23], [7.74, 4.26, 12.77], [4.41, 10.15, 8.75], [12.01, 3.64, 7.25], [4.9, 0.54, 2.81], [8.82, 11.0, 13.36], [10.5, 1.21, 9.7], [11.22, 9.91, 9.79], [5.16, 10.04, 1.31], [0.48, 10.63, 5.64], [0.37, 1.6, 13.69], [6.04, 4.21, 3.95], [12.9, 8.44, 2.68], [1.93, 13.45, 3.27], [7.08, 5.5, 9.02], [2.91, 6.89, 9.13], [0.5, 4.38, 3.43], [12.85, 13.82, 7.2], [9.47, 1.26, 3.36], [4.92, 11.45, 12.31], [0.13, 2.43, 9.62]]}}, "density": {"method": "The volume that VASP's r²SCAN+rVV10 gave after the learned potential's quench.", "known_error": "It was about 4% under the measured density in 32 chalcogenide glasses and films.", "g_per_cm3": 4.52}, "thermal_conductivity": {"method": "Calculated by the harmonic theory of Allen and Feldman, in r²SCAN+rVV10 without spin, by our plane-wave PAW DFT code. That relaxed the cell's atoms again at its volume, to 0.003 eV/Å, and found its force constants by perturbation theory, at 300 eV and Γ. They were interpolated to 4×4×4 wavevectors. The long-ranged forces of the Born charges are left out in this cell, where the filled and empty levels at that k-point, which may be a defect's, lie within 0.5 eV, and the levels there are smeared by 0.05 eV. A mode's diffusivity sums its couplings to the others by the heat flux, and we gave that sum's delta function a Gaussian's standard deviation of 0.43 meV, which is four spacings of the lower half of the modes. The modes have Bose–Einstein statistics, and the structure is frozen at every temperature. Anharmonicity, the long free paths of sound waves, any electrons' heat and a film's interfaces are left out.", "known_error": "It usually reads low, and it failed its check on changes. For about 35 chalcogenide glasses and films at room temperature, it gave a median of about 0.75 of the measured value, and 0.6 to 1.15 for eight in ten. Most bulk selenides read about 0.7, as did Ge₂Sb₂Te₅, the best-measured film, while one laboratory's films and two Te-rich glasses mostly read high. It followed the changes among bulk Ge–Ga–Se glasses, but among like tellurides it did worse than assuming none. Other temperatures are unchecked, and many such glasses soften or crystallise below 600 K.", "at_300_k_w_per_m_k": 0.158, "along_x_y_and_z_at_300_k_w_per_m_k": [0.148, 0.164, 0.163], "by_temperature_w_per_m_k": {"100 K": 0.141, "150 K": 0.151, "200 K": 0.155, "250 K": 0.157, "300 K": 0.158, "400 K": 0.16, "500 K": 0.16, "600 K": 0.161}}, "run_times": ["r²SCAN+rVV10 relaxation, perturbation theory and Allen–Feldman sums in our DFT code (98 atoms): 806 s on 16 vCPUs (AMD EPYC)."]}